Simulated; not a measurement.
{"material": "amorphous Sn₅₁Zn₁₈In₁₇Ga₁₄ oxide", "nominal_atomic_percent": {"Ga": 5.25, "In": 6.38, "O": 62.48, "Sn": 19.14, "Zn": 6.75}, "how_its_cells_were_made": "The learned potential PET-MAD-S 1.6 cooled 6 melts of about 102 atoms (starting temperature 3400 to 4100 K) at 76 to 89 K/ps, with its pressure corrected to DFT's, to 45% of their starting temperature, and then to 300 K in a few ps. VASP, in r²SCAN+rVV10 without spin, then relaxed each glass's atoms and volume at 0 K. Springs kept the hot anions from pairing. So fast a quench leaves more disorder than a real glass has, and the composition may really crystallise or unmix.", "cells": 6, "density": {"method": "The volume that VASP's r²SCAN+rVV10 gave after the learned potential's quench.", "known_error": "It was 4% from the measured density (root mean square) in 45 oxide glasses and dense films.", "g_per_cm3": 6.37}, "thermal_conductivity": {"method": "Calculated by the harmonic theory of Allen and Feldman, in r²SCAN+rVV10 without spin, by our plane-wave PAW DFT code. That relaxed each cell's atoms again at its volume, to 0.003 eV/Å, and found its force constants by perturbation theory, at 500 eV and Γ. They were interpolated to 4×4×4 wavevectors, with the long-ranged forces of the Born charges. A mode's diffusivity sums its couplings to the others by the heat flux, and we gave that sum's delta function a Gaussian's standard deviation of 1 to 1.1 meV, which is four spacings of the lower half of the modes. The modes have Bose–Einstein statistics, and the structure is frozen at every temperature. Anharmonicity, the long free paths of sound waves, any electrons' heat and a film's interfaces are left out.", "known_error": "It usually reads low, and it failed its check on films. For about 55 bulk oxide glasses at room temperature, it gave a median 0.8 of the measured value, and 0.65 to 1.1 for eight in ten. About a quarter of those were measured as diffusivities, which we multiplied by our own heat capacities. For 19 oxide and nitride films the median was 0.8 too, but that range was 0.5 to 1.6, and it predicted the changes between one laboratory's films no better than assuming none. In–Zn and In–Ga–Zn oxides read 0.45 to 0.75, and no oxide of Hf or Zr could be checked. Other temperatures are nearly unchecked, and the cold values can be much lower still, as Si₃N₄'s was at 100 K.", "numerical_tests": "In tests on three to fourteen oxide cells each, other k-points, a higher cutoff or HSE06 moved the value at 300 K by under 2%. Twice the atoms moved Al₂O₃'s by 2%, and SiO₂'s by −1 ± 8%. VASP's force constants, with our own sum, agreed within 3% in two cells.", "at_300_k_w_per_m_k": 0.813, "its_standard_error_over_the_cells": 0.02, "by_cell_at_300_k_w_per_m_k": {"1": 0.856, "2": 0.799, "3": 0.846, "4": 0.749, "5": 0.831, "6": 0.798}, "thermal_diffusivity_at_300_k_mm2_per_s": 0.322, "by_temperature_w_per_m_k": {"100 K": 0.443, "150 K": 0.59, "200 K": 0.692, "250 K": 0.763, "300 K": 0.813, "400 K": 0.875, "500 K": 0.909, "600 K": 0.929}}, "minimum_thermal_conductivity": {"method": "Cahill and Pohl's formula, for comparison, with the speeds of sound from Voigt's averages of VASP's r²SCAN+rVV10 elastic constants. For those a learned potential proposed how the ions follow a strain.", "known_error": "For about 75 oxides and nitrides, the value at 300 K was a median 1.0 times the measured one, and 0.7 to 1.6 for eight in ten. Such cells' Young's moduli average about a fifth under the measured ones, so the speeds are probably a tenth low.", "longitudinal_and_transverse_speeds_km_per_s": [5.13, 2.64], "at_300_k_w_per_m_k": 0.96, "at_high_temperature_w_per_m_k": 1.1}, "thermodynamics": {"method": "Our harmonic sums over the same r²SCAN+rVV10 modes of our DFT code, at constant volume.", "known_error": "They weren't checked against measurements. They leave out anharmonicity, expansion, the glass transition and the configurational entropy.", "heat_capacity_j_per_g_k": {"100 K": 0.171, "150 K": 0.252, "200 K": 0.315, "250 K": 0.362, "300 K": 0.397, "400 K": 0.441, "500 K": 0.465, "600 K": 0.48}, "vibrational_entropy_at_300_k_j_per_k_and_mole_of_atoms": 20.6, "zero_point_energy_mev_per_atom": 66.2}, "vibrations": {"method": "Our sums over the same harmonic r²SCAN+rVV10 modes and Allen–Feldman diffusivities of our DFT code, with the cells pooled. A participation ratio is 1 where all atoms share a mode's energy equally.", "known_error": "They weren't checked against measurements. In four cells of various glasses, VASP's wavenumbers agreed within about 5 cm⁻¹ (root mean square). So small a cell describes the lowest band poorly, and overstates a localised mode's participation ratio.", "columns": ["per cent of the modes", "their mean diffusivity in mm²/s", "per cent of the conductivity at 300 K", "their mean participation ratio at Γ", "per cent of the infrared intensity at Γ, by the Born charges of every cell"], "by_wavenumber_per_cm": {"0 to 50": [1.5, 0.909, 5.5, 0.2, 0.2], "50 to 100": [7.9, 0.489, 15.5, 0.28, 1.1], "100 to 150": [11.0, 0.419, 18.1, 0.32, 1.9], "150 to 200": [9.9, 0.386, 14.7, 0.38, 4.2], "200 to 250": [9.3, 0.316, 10.9, 0.39, 6.1], "250 to 300": [8.2, 0.252, 7.3, 0.39, 7.9], "300 to 350": [6.5, 0.218, 4.7, 0.33, 9.8], "350 to 400": [5.2, 0.204, 3.3, 0.25, 9.6], "400 to 450": [5.6, 0.238, 3.9, 0.24, 11.4], "450 to 500": [5.8, 0.254, 4.0, 0.27, 13.3], "500 to 550": [6.2, 0.256, 3.9, 0.24, 10.7], "550 to 600": [5.6, 0.243, 3.1, 0.24, 8.7], "600 to 650": [5.8, 0.21, 2.5, 0.22, 6.1], "650 to 700": [4.9, 0.175, 1.5, 0.18, 4.2], "700 to 750": [4.2, 0.129, 0.9, 0.12, 3.2], "750 to 800": [1.7, 0.047, 0.1, 0.05, 1.1], "800 to 850": [0.5, 0.008, 0.0, 0.02, 0.3], "850 to 900": [0.1, 0.004, 0.0, 0.02, 0.1]}}, "dielectric_response": {"method": "Perturbation theory in r²SCAN+rVV10 by our DFT code, on a shifted 2×2×2 mesh, with the ions' part from the harmonic modes at Γ. One soft mode can dominate that part in a cell, so these are medians over every cell.", "known_error": "These weren't themselves checked against measurements. In 356 oxide cells both constants were a median 2% above those of a method in VASP, whose static constant erred by about 25% against measured oxides. That one was 1.6 to 1.8 times too high for five of nine films with much La or Zr, and only 0.4 to 0.6 of the four highest measured constants, those of Nb₂O₅, SrTa₂O₆, LaLuO₃ and a bismuth borate.", "electronic_dielectric_constant": 4.26, "static_dielectric_constant": 14.9, "mean_born_charges_e": {"Ga": 3.04, "In": 3.35, "O": -2.08, "Sn": 4.04, "Zn": 2.19}}, "run_times": ["r²SCAN+rVV10 relaxation, perturbation theory with a field and Allen–Feldman sums in our DFT code, 6 runs (99 to 104 atoms): 653 to 801 s each on 16 vCPUs (AMD EPYC)."]}